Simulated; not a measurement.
{"material": "amorphous Al₀.₈Ti₀.₂O₁.₆ on monolayer MoSe₂", "family": "amorphous insulators on monolayer channels", "design": {"channel": "MoSe2", "host": "Al", "guest": "Ti", "share": 0.2, "nitrogen": 0}, "what": "one periodic stack of amorphous Al₀.₈Ti₀.₂O₁.₆ and monolayer MoSe₂, with two interfaces", "formula": "Al44Mo12Ti11H8O92Se24", "method": "A stack is periodic, with one perfect trigonal prismatic sheet of 12 formula units between the two faces of a film of the insulator. The film was melted and quenched alone by the learned potential PET-MAD, with every mass set to 25 u, and four hydrogens on each face, which extra anions balance (two H₂O in an oxide). Restraints kept it within 21 Å, the anions apart, and each hydrogen on an anion near its face. That potential, with D3's dispersion, laid the sheet on the film and set the stack's height. Then r²SCAN+rVV10 relaxed its atoms for up to about eight steps at Γ, and r²SCAN at one other k-point lined up the sheet and the film's middle by the potentials at their atoms. The insulator's edges are medians over 6 cells of the glass alone, which PET-MAD quenched and r²SCAN relaxed. They are from PBE0 with 1/ε∞ of exact exchange, in one snapshot of PET-MAD's zero-point and 300 K vibrations. The sheet is cut from the 2H crystal, as r²SCAN+rVV10 relaxes that. Its edges are the free sheet's in HSE06, each moved as spin–orbit coupling moves r²SCAN's. The code is our DFT code, but for the crystal, the spin–orbit shifts and the glass's ε∞, which are VASP's.", "check_against_measurements": {"summary": "This method failed its check, against 20 barriers for holes by photoemission on MoS₂ and WS₂ of one or more layers. A change of insulator was 1.31 eV off (root mean square), where 0.5 was allowed and predicting no change gives 1.28. The values were 1.0 eV off, and the worst, one each of TiO₂ and ZnO, 2.5 eV. Three changes of channel on silica were 0.95 eV off, against 0.57. Six conduction edges by internal photoemission were from 0.4 eV too low to 1.4 eV too high. These figures are from before hydrogen was tethered to the anions in the melt. The channel's gap, which the barrier for electrons subtracts, is unchecked, as are the density, the permittivity and the bonds.", "properties": {}}, "caveats": ["The barriers rest on the dipoles of the film's faces, which the potential and the assumed amount of hydrogen set, and the standard errors leave that out. The potential feels no long-range field, and nothing keeps a film unpolarised. So a stack's barriers are for the film's middle, between faces whose own can differ by 2 eV. An insulator that is grown on a sheet may meet it quite differently, and its screening of the sheet's gap isn't included.", "A stack has a gap if r²SCAN gives it over 0.3 eV at its one k-point. The others are averaged in, and the mean is unsound if they are the majority.", "By our own rule, a cell is partly crystallised if its cations' strongest Bragg peak is over half a perfect crystal's. Glassy ones have 0.15 to 0.4 of it, and some lie between.", "The hybrid's gaps of these glasses can miss those of real films by about 2 eV either way. Silica's is 9.9 eV against a measured 8.9 (Afanas'ev and Stesmans, 2000).", "The quick quench leaves defects in some films, such as molecules of water, or silicon with under four anions."], "this_stack": {"electron_barrier_ev": 0.89, "hole_barrier_ev": 3.626, "r2scan_gap_at_one_k_point_ev": 1.055}, "mean_of_all_stacks": {"electron_barrier_ev": 1.258, "hole_barrier_ev": 3.256, "percent_with_a_gap": 100.0}, "partly_crystallised": false, "strongest_bragg_peak_of_the_cations": 0.205, "closest_pair_across_without_hydrogen": {"atoms": "Se–O", "angstrom": 2.96}, "hydrogens_on_no_anion": 0, "oxygens_with_two_or_more_hydrogens": 0, "quench_ps": 14.7, "structure_from_learned_potential": {"lattice_angstrom": [[11.46, 0.0, 0.0], [-5.73, 9.924, 0.0], [0.0, 0.0, 26.643]], "sites_fractional": [["Mo", 0.1635, 0.669, 0.0607], ["Se", 0.8321, 0.338, 0.9994], ["Se", 0.8316, 0.3371, 0.1235], ["Mo", 0.3308, 0.0029, 0.0615], ["Se", 0.9975, 0.6705, 0.999], ["Se", 0.9988, 0.6699, 0.1236], ["Mo", 0.1648, 0.17, 0.0614], ["Se", 0.8318, 0.8366, 0.9994], ["Se", 0.8315, 0.8369, 0.1237], ["Mo", 0.3315, 0.5037, 0.0612], ["Se", 0.9986, 0.17, 0.9991], ["Se", 0.9987, 0.171, 0.1233], ["Mo", 0.4982, 0.8364, 0.0615], ["Se", 0.1652, 0.5031, 0.9988], ["Se", 0.1647, 0.504, 0.1232], ["Mo", 0.4985, 0.338, 0.0609], ["Se", 0.1645, 0.0031, 0.9994], ["Se", 0.1654, 0.0037, 0.1237], ["Mo", 0.6653, 0.6706, 0.0615], ["Se", 0.3311, 0.3367, 0.999], ["Se", 0.3316, 0.3374, 0.1233], ["Mo", 0.8327, 0.0036, 0.0613], ["Se", 0.4989, 0.6706, 0.9991], ["Se", 0.4976, 0.6701, 0.1236], ["Mo", 0.6656, 0.1706, 0.0613], ["Se", 0.3319, 0.837, 0.999], ["Se", 0.3292, 0.8347, 0.1226], ["Mo", 0.8319, 0.5043, 0.0614], ["Se", 0.4977, 0.1696, 0.9995], ["Se", 0.4983, 0.1715, 0.1226], ["Mo", 0.998, 0.8364, 0.0616], ["Se", 0.666, 0.5053, 0.9993], ["Se", 0.6647, 0.5035, 0.1234], ["Mo", 0.9985, 0.337, 0.0611], ["Se", 0.6654, 0.0026, 0.9998], ["Se", 0.6662, 0.0042, 0.1228], ["Al", 0.3364, 0.0421, 0.7801], ["O", 0.476, 0.7648, 0.4601], ["Al", 0.8601, 0.2, 0.4021], ["O", 0.0319, 0.0657, 0.4506], ["O", 0.9967, 0.3677, 0.5537], ["Al", 0.5036, 0.9087, 0.7728], ["O", 0.5686, 0.8051, 0.808], ["O", 0.484, 0.0002, 0.2044], ["O", 0.1872, 0.7451, 0.2572], ["O", 0.2862, 0.2115, 0.635], ["O", 0.5123, 0.6377, 0.5429], ["Al", 0.1312, 0.0032, 0.4873], ["O", 0.9731, 0.6365, 0.3733], ["Al", 0.2504, 0.1524, 0.6988], ["O", 0.7035, 0.1626, 0.3744], ["O", 0.8079, 0.5044, 0.7295], ["O", 0.0457, 0.2203, 0.6401], ["Al", 0.6813, 0.843, 0.6872], ["O", 0.0151, 0.6488, 0.5419], ["O", 0.3624, 0.7253, 0.3316], ["Al", 0.9398, 0.2081, 0.5886], ["O", 0.2381, 0.1125, 0.5396], ["Ti", 0.591, 0.1689, 0.8455], ["O", 0.6459, 0.0716, 0.8013], ["Ti", 0.1173, 0.6858, 0.4678], ["Al", 0.8214, 0.7499, 0.5132], ["O", 0.0625, 0.9461, 0.619], ["Al", 0.2372, 0.0508, 0.6023], ["O", 0.1737, 0.9084, 0.7667], ["O", 0.4495, 0.1791, 0.3664], ["Al", 0.4962, 0.0621, 0.2641], ["O", 0.2951, 0.9356, 0.5745], ["Al", 0.1303, 0.6285, 0.6626], ["O", 0.1125, 0.5096, 0.3112], ["O", 0.1924, 0.9096, 0.3466], ["O", 0.3296, 0.0436, 0.2758], ["O", 0.8343, 0.9463, 0.6516], ["O", 0.497, 0.4496, 0.5871], ["O", 0.4572, 0.0292, 0.7405], ["Al", 0.4589, 0.0879, 0.6804], ["O", 0.5067, 0.2267, 0.5704], ["O", 0.7629, 0.5825, 0.4915], ["Al", 0.1831, 0.8782, 0.2802], ["O", 0.3457, 0.1893, 0.7545], ["Ti", 0.9785, 0.5205, 0.7503], ["O", 0.0187, 0.8662, 0.2657], ["O", 0.586, 0.6039, 0.4297], ["Ti", 0.3959, 0.4534, 0.5342], ["O", 0.8012, 0.2007, 0.6168], ["O", 0.2831, 0.533, 0.509], ["Ti", 0.6187, 0.4803, 0.4501], ["Al", 0.1754, 0.7593, 0.7808], ["Ti", 0.3926, 0.7798, 0.3943], ["O", 0.2591, 0.327, 0.7132], ["O", 0.6449, 0.3183, 0.8007], ["O", 0.4057, 0.3559, 0.8276], ["O", 0.7511, 0.2995, 0.5245], ["Ti", 0.2731, 0.5128, 0.7218], ["O", 0.3004, 0.6787, 0.6878], ["O", 0.0333, 0.6113, 0.8068], ["O", 0.7325, 0.3715, 0.6156], ["Al", 0.7375, 0.1083, 0.7428], ["O", 0.431, 0.7914, 0.5802], ["Al", 0.8294, 0.3347, 0.6584], ["O", 0.0793, 0.0362, 0.7076], ["O", 0.9781, 0.897, 0.5241], ["Al", 0.5753, 0.3714, 0.6233], ["Al", 0.9109, 0.921, 0.5921], ["O", 0.6082, 0.8437, 0.3804], ["O", 0.3379, 0.8004, 0.7908], ["O", 0.5613, 0.726, 0.6436], ["Ti", 0.701, 0.9708, 0.3314], ["O", 0.4099, 0.5443, 0.7658], ["Al", 0.2565, 0.653, 0.2796], ["O", 0.3196, 0.5921, 0.2343], ["Al", 0.8841, 0.0227, 0.4883], ["Al", 0.0554, 0.8128, 0.3852], ["Al", 0.6728, 0.1498, 0.4887], ["Ti", 0.906, 0.4647, 0.527], ["Al", 0.395, 0.3683, 0.7594], ["O", 0.1187, 0.4689, 0.7508], ["O", 0.6407, 0.5994, 0.833], ["O", 0.5946, 0.0487, 0.5404], ["O", 0.8276, 0.4183, 0.3294], ["Al", 0.023, 0.0585, 0.3822], ["Al", 0.229, 0.3248, 0.6373], ["O", 0.0936, 0.6875, 0.7209], ["Ti", 0.6484, 0.2708, 0.3453], ["Al", 0.4572, 0.9546, 0.5802], ["O", 0.7716, 0.7532, 0.5759], ["Al", 0.1693, 0.4716, 0.5586], ["O", 0.6718, 0.4368, 0.3902], ["O", 0.9865, 0.3591, 0.3939], ["O", 0.7796, 0.9041, 0.2917], ["Al", 0.6554, 0.2027, 0.5845], ["O", 0.115, 0.7578, 0.6345], ["O", 0.5346, 0.2684, 0.6804], ["O", 0.8923, 0.1277, 0.7346], ["O", 0.5731, 0.4519, 0.7478], ["Al", 0.409, 0.1903, 0.5118], ["O", 0.2286, 0.358, 0.5705], ["Al", 0.2906, 0.095, 0.3354], ["Al", 0.7394, 0.6114, 0.7091], ["O", 0.8844, 0.0821, 0.3688], ["O", 0.9057, 0.755, 0.6946], ["Al", 0.8032, 0.5527, 0.3482], ["Al", 0.5818, 0.6631, 0.7872], ["O", 0.603, 0.3426, 0.8854], ["Al", 0.8684, 0.8235, 0.3068], ["O", 0.7456, 0.2572, 0.7164], ["Al", 0.1743, 0.7539, 0.5732], ["O", 0.7752, 0.6529, 0.3106], ["O", 0.1743, 0.1414, 0.3508], ["O", 0.972, 0.5016, 0.4671], ["O", 0.5991, 0.2311, 0.283], ["O", 0.1961, 0.6068, 0.5989], ["O", 0.4549, 0.3636, 0.4889], ["Al", 0.964, 0.0854, 0.6878], ["O", 0.4145, 0.0716, 0.8394], ["Al", 0.5934, 0.4312, 0.8308], ["O", 0.989, 0.4666, 0.6704], ["O", 0.7641, 0.8471, 0.4753], ["Al", 0.3867, 0.6746, 0.6326], ["O", 0.3168, 0.4993, 0.6488], ["O", 0.208, 0.6734, 0.4159], ["O", 0.906, 0.0624, 0.5541], ["Ti", 0.0747, 0.8611, 0.6869], ["O", 0.5804, 0.9879, 0.2958], ["Al", 0.6209, 0.7707, 0.4364], ["Al", 0.4011, 0.7086, 0.5187], ["O", 0.419, 0.941, 0.4037], ["O", 0.6612, 0.5478, 0.6504], ["Al", 0.6127, 0.6322, 0.6035], ["O", 0.2958, 0.0821, 0.4574], ["Al", 0.6494, 0.3453, 0.7346], ["O", 0.6572, 0.1373, 0.9031], ["O", 0.2571, 0.7473, 0.5124], ["O", 0.5387, 0.0591, 0.631], ["O", 0.6209, 0.9375, 0.7194], ["O", 0.2847, 0.0206, 0.6694], ["Al", 0.9932, 0.4872, 0.3592], ["O", 0.9512, 0.8802, 0.367], ["O", 0.8037, 0.1211, 0.4638], ["O", 0.6829, 0.7254, 0.7318], ["Al", 0.4225, 0.0851, 0.4216], ["O", 0.5448, 0.1799, 0.4664], ["O", 0.0873, 0.8308, 0.4505], ["H", 0.1278, 0.4346, 0.3151], ["H", 0.9893, 0.829, 0.2324], ["H", 0.3957, 0.5821, 0.242], ["H", 0.5115, 0.9335, 0.2046], ["H", 0.3832, 0.4129, 0.8469], ["H", 0.6285, 0.8565, 0.8348], ["H", 0.5522, 0.3306, 0.9156], ["H", 0.7125, 0.2094, 0.9259]]}, "structure_after_r2scan": {"lattice_angstrom": [[11.46, 0.0, 0.0], [-5.73, 9.924, 0.0], [0.0, 0.0, 26.643]], "sites_fractional": [["Mo", 0.1578, 0.6339, 0.073], ["Se", 0.825, 0.301, 0.0109], ["Se", 0.8249, 0.3011, 0.1354], ["Mo", 0.3253, 0.9671, 0.0736], ["Se", 0.9915, 0.6345, 0.0107], ["Se", 0.9916, 0.6335, 0.1358], ["Mo", 0.1585, 0.1345, 0.0737], ["Se", 0.8256, 0.801, 0.0107], ["Se", 0.8251, 0.8011, 0.1357], ["Mo", 0.3248, 0.4679, 0.0735], ["Se", 0.9928, 0.1344, 0.0108], ["Se", 0.9914, 0.1345, 0.1357], ["Mo", 0.4914, 0.8008, 0.0731], ["Se", 0.1586, 0.4675, 0.0108], ["Se", 0.1574, 0.4674, 0.1357], ["Mo", 0.4912, 0.3014, 0.0731], ["Se", 0.1585, 0.9675, 0.0114], ["Se", 0.1587, 0.967, 0.136], ["Mo", 0.6585, 0.6347, 0.0731], ["Se", 0.3243, 0.3011, 0.011], ["Se", 0.3253, 0.3016, 0.136], ["Mo", 0.826, 0.9678, 0.0729], ["Se", 0.4914, 0.6342, 0.0109], ["Se", 0.4923, 0.6348, 0.1356], ["Mo", 0.6578, 0.1342, 0.0732], ["Se", 0.3249, 0.8011, 0.0107], ["Se", 0.3239, 0.7991, 0.1354], ["Mo", 0.825, 0.4679, 0.0731], ["Se", 0.4907, 0.134, 0.0109], ["Se", 0.4918, 0.1358, 0.1353], ["Mo", 0.9915, 0.8003, 0.0734], ["Se", 0.6581, 0.4679, 0.0108], ["Se", 0.6583, 0.4679, 0.1355], ["Mo", 0.9918, 0.3008, 0.073], ["Se", 0.6584, 0.9676, 0.0107], ["Se", 0.6599, 0.9677, 0.1348], ["Al", 0.3411, 0.0514, 0.7733], ["O", 0.4763, 0.7642, 0.4563], ["Al", 0.8676, 0.2107, 0.4072], ["O", 0.028, 0.0696, 0.4467], ["O", 0.9944, 0.38, 0.5493], ["Al", 0.5065, 0.9216, 0.7678], ["O", 0.566, 0.8124, 0.8024], ["O", 0.4842, 0.966, 0.2216], ["O", 0.1759, 0.7428, 0.2548], ["O", 0.2853, 0.2217, 0.6299], ["O", 0.5133, 0.6494, 0.5404], ["Al", 0.1305, 0.0153, 0.484], ["O", 0.9752, 0.6362, 0.3754], ["Al", 0.2537, 0.1637, 0.6936], ["O", 0.7037, 0.1915, 0.4038], ["O", 0.8118, 0.5136, 0.7251], ["O", 0.0448, 0.2316, 0.6362], ["Al", 0.6838, 0.8526, 0.6833], ["O", 0.0254, 0.6635, 0.535], ["O", 0.3694, 0.7677, 0.329], ["Al", 0.9405, 0.2161, 0.5835], ["O", 0.2374, 0.1238, 0.5357], ["Ti", 0.591, 0.1775, 0.8425], ["O", 0.6467, 0.0853, 0.7959], ["Ti", 0.1219, 0.7045, 0.4685], ["Al", 0.8243, 0.7528, 0.5098], ["O", 0.0637, 0.9539, 0.615], ["Al", 0.2374, 0.061, 0.598], ["O", 0.1766, 0.9187, 0.759], ["O", 0.4439, 0.1697, 0.3615], ["Al", 0.4973, 0.0747, 0.2679], ["O", 0.2956, 0.9472, 0.5697], ["Al", 0.1315, 0.6371, 0.6587], ["O", 0.1266, 0.5322, 0.3221], ["O", 0.1844, 0.9085, 0.3425], ["O", 0.3253, 0.0459, 0.2724], ["O", 0.8365, 0.9547, 0.6487], ["O", 0.4965, 0.4602, 0.5835], ["O", 0.4597, 0.0378, 0.7329], ["Al", 0.4643, 0.0998, 0.6729], ["O", 0.5107, 0.2437, 0.565], ["O", 0.7673, 0.5831, 0.4892], ["Al", 0.1774, 0.8808, 0.2753], ["O", 0.3526, 0.2007, 0.7481], ["Ti", 0.9795, 0.527, 0.7464], ["O", 0.0171, 0.8799, 0.2626], ["O", 0.5929, 0.606, 0.4258], ["Ti", 0.3938, 0.4643, 0.5313], ["O", 0.7999, 0.209, 0.6093], ["O", 0.2836, 0.5466, 0.5065], ["Ti", 0.6203, 0.4784, 0.4469], ["Al", 0.1768, 0.7701, 0.7764], ["Ti", 0.3935, 0.7916, 0.3943], ["O", 0.2625, 0.3375, 0.7084], ["O", 0.6407, 0.3257, 0.7954], ["O", 0.414, 0.3644, 0.8222], ["O", 0.7543, 0.3105, 0.5132], ["Ti", 0.2755, 0.5209, 0.7172], ["O", 0.3031, 0.6879, 0.6845], ["O", 0.0343, 0.6213, 0.8024], ["O", 0.7407, 0.3858, 0.6057], ["Al", 0.74, 0.1199, 0.7382], ["O", 0.4343, 0.8053, 0.5767], ["Al", 0.8302, 0.3442, 0.6512], ["O", 0.0825, 0.0488, 0.7031], ["O", 0.9792, 0.9031, 0.5198], ["Al", 0.582, 0.3838, 0.6168], ["Al", 0.9112, 0.9271, 0.5897], ["O", 0.608, 0.847, 0.3785], ["O", 0.3411, 0.8202, 0.7891], ["O", 0.5638, 0.7357, 0.6398], ["Ti", 0.7104, 0.9748, 0.3322], ["O", 0.4125, 0.5519, 0.7614], ["Al", 0.2538, 0.6642, 0.2817], ["O", 0.3138, 0.5893, 0.2416], ["Al", 0.8843, 0.0233, 0.4874], ["Al", 0.048, 0.8142, 0.3819], ["Al", 0.6697, 0.1629, 0.473], ["Ti", 0.9021, 0.4723, 0.5202], ["Al", 0.402, 0.3797, 0.7539], ["O", 0.1213, 0.4776, 0.746], ["O", 0.6445, 0.6078, 0.8275], ["O", 0.5902, 0.0635, 0.5286], ["O", 0.8224, 0.3966, 0.3305], ["Al", 0.0192, 0.0628, 0.3791], ["Al", 0.2281, 0.3346, 0.6327], ["O", 0.0964, 0.6935, 0.7173], ["Ti", 0.6534, 0.2611, 0.3419], ["Al", 0.4599, 0.9685, 0.5714], ["O", 0.7738, 0.7604, 0.572], ["Al", 0.1672, 0.4821, 0.5551], ["O", 0.6735, 0.4353, 0.3878], ["O", 0.0065, 0.3603, 0.3965], ["O", 0.7707, 0.8975, 0.2896], ["Al", 0.6575, 0.2139, 0.5743], ["O", 0.1176, 0.7683, 0.6313], ["O", 0.5424, 0.2804, 0.6734], ["O", 0.8954, 0.1409, 0.7304], ["O", 0.5778, 0.4647, 0.739], ["Al", 0.4075, 0.2057, 0.5078], ["O", 0.224, 0.366, 0.566], ["Al", 0.2844, 0.0952, 0.332], ["Al", 0.7396, 0.6184, 0.7048], ["O", 0.8768, 0.0887, 0.3668], ["O", 0.909, 0.7641, 0.692], ["Al", 0.8126, 0.5408, 0.3459], ["Al", 0.5855, 0.6732, 0.7825], ["O", 0.6192, 0.3565, 0.8816], ["Al", 0.8648, 0.8185, 0.3035], ["O", 0.7469, 0.2664, 0.7098], ["Al", 0.1792, 0.7673, 0.5708], ["O", 0.7899, 0.6488, 0.3094], ["O", 0.168, 0.142, 0.3466], ["O", 0.9813, 0.5163, 0.4606], ["O", 0.5912, 0.2484, 0.2798], ["O", 0.1986, 0.6198, 0.5947], ["O", 0.4509, 0.3781, 0.4855], ["Al", 0.966, 0.0966, 0.684], ["O", 0.4157, 0.0833, 0.8332], ["Al", 0.5996, 0.4406, 0.8286], ["O", 0.9896, 0.4753, 0.6653], ["O", 0.7642, 0.8472, 0.4723], ["Al", 0.3907, 0.6875, 0.629], ["O", 0.3169, 0.5098, 0.6437], ["O", 0.2038, 0.6652, 0.4132], ["O", 0.9103, 0.0669, 0.5528], ["Ti", 0.0775, 0.8723, 0.6836], ["O", 0.6188, 0.0603, 0.3128], ["Al", 0.6215, 0.7695, 0.4339], ["Al", 0.4058, 0.7197, 0.5162], ["O", 0.414, 0.9453, 0.4137], ["O", 0.6691, 0.5596, 0.6444], ["Al", 0.6142, 0.6417, 0.5995], ["O", 0.2869, 0.095, 0.4517], ["Al", 0.6513, 0.3543, 0.7294], ["O", 0.6388, 0.1316, 0.9012], ["O", 0.268, 0.7672, 0.508], ["O", 0.5417, 0.072, 0.6222], ["O", 0.6246, 0.9475, 0.7154], ["O", 0.2887, 0.0332, 0.6638], ["Al", 0.0515, 0.5238, 0.3832], ["O", 0.9441, 0.8829, 0.3643], ["O", 0.8165, 0.1257, 0.4668], ["O", 0.6855, 0.7354, 0.7274], ["Al", 0.4177, 0.0967, 0.4202], ["O", 0.5341, 0.2038, 0.4647], ["O", 0.0904, 0.8408, 0.4466], ["H", 0.1019, 0.4414, 0.3129], ["H", 0.998, 0.8798, 0.2272], ["H", 0.3908, 0.5802, 0.2485], ["H", 0.5386, 0.9242, 0.2231], ["H", 0.3818, 0.4109, 0.8431], ["H", 0.5348, 0.803, 0.8366], ["H", 0.6047, 0.3632, 0.9167], ["H", 0.7064, 0.1886, 0.9252]]}, "definitions": "The barrier for holes is the channel's valence edge less the insulator's, and that for electrons is the insulator's conduction edge less the channel's. By our own rule, the glass's valence edge passes over one filled level for every 20 anions, which in oxides usually puts it 0.2 to 0.7 eV under the highest, and with nitrogen can put it further. Its conduction edge passes over up to as many empty levels that are spread over fewer than ten atoms.", "run_times": ["r²SCAN and HSE06 on the channel in our DFT code, 2 runs (3 to 12 atoms): 10 to 58 s each on 16 vCPUs (AMD EPYC).", "melt, quench and vibrations of the glass with PET-MAD, 6 runs (117 atoms): 1,139 to 1,204 s each on 4 vCPUs (Intel Xeon).", "r²SCAN relaxation of the glass in our DFT code, 6 runs (117 atoms): 172 to 680 s each on 16 vCPUs (AMD EPYC, Intel Xeon).", "levels of the glass in our DFT code, once with HSE06 and twice with dielectric-dependent PBE0, 6 runs (117 atoms): 210 to 465 s each on 16 vCPUs (AMD EPYC).", "melt and quench of the film with PET-MAD, 16 runs (155 atoms): 1,010 to 2,825 s each on 4 vCPUs (AMD EPYC, Intel Xeon).", "relaxation of the sheet on the film with PET-MAD and D3, 16 runs (191 atoms): 685 to 983 s each on 4 vCPUs (AMD EPYC).", "r²SCAN+rVV10 relaxation of the stack in our DFT code, 16 runs (191 atoms): 87 to 249 s each on 16 vCPUs (AMD EPYC, Intel Xeon)."]}